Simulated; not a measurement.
{"formula": "Pd2In3", "space_group": "P-3m1", "property": "relaxed structure and formation energy", "method": {"name": "r²SCAN", "program": "dft", "known_error": "On alloys and other crystals with few anions or none in our tests, it missed measured formation enthalpies by 0.05 eV per atom and volumes by 1.5% on average."}, "notes": ["A learned potential took the relaxation's first steps, and DFT finished it. No distortion of lower symmetry was looked for, except any that an order of spins or orbitals brings, so the crystal may be unstable against one.", "The hull is built from a list of measured and predicted phases of these elements, in the same method. Most of those were relaxed by a learned potential and then loosely by DFT, which in a few left the potential's cell as it was.", "In our tests the cohesive energies of 22 transition metals missed by 0.4 eV per atom on average, and a compound carries its elements' errors in proportion.", "The states at the Fermi level are averaged over about 0.1 eV.", "A label such as In1 counts that element's sites, in the structure's order.", "The formation energy is relative to fcc Pd (ferromagnetic in r²SCAN, unlike the real metal; the moments lower it by about 10 meV per atom) and tetragonal In.", "Our list of phases has no other structure of this formula, so none was compared."], "structure": {"cell": {"a": 4.562, "c": 5.537}, "sites": [["Pd", "2d", "1/3", "2/3", 0.1493], ["In", "1a", 0, 0, 0], ["In", "2d", "1/3", "2/3", 0.6445]], "relaxed_in": "r²SCAN", "before_relaxation": {"source": "a calculated one from the Materials Project", "space_group": "P-3m1", "cell": {"a": 4.561, "c": 5.564}, "sites": [["Pd", "2d", "1/3", "2/3", 0.15], ["In", "1a", 0, 0, 0], ["In", "2d", "1/3", "2/3", 0.6449]]}}, "values": {"formation_energy_eV_per_atom": -0.556, "energy_above_hull_meV_per_atom": 0, "cohesive_energy_eV_per_atom": 3.63, "band_gap_eV": 0.0, "states_at_fermi_level_per_eV_per_atom": 0.27, "unenhanced_sommerfeld_coefficient_mJ_per_K2_per_mol_of_atoms": 0.63, "density_g_per_cm3": 9.27, "volume_Å3_per_atom": 19.96, "magnetic_order": "none", "dimensions_of_bonding": 3, "is_polar": false, "nearest_neighbours_Å": {"Pd–In": 2.74}, "neighbours": {"Pd": "8 In at 2.74 to 2.87 Å and 3 Pd at 3.11 Å", "In1": "6 Pd at 2.76 Å and 6 In at 3.29 Å", "In2": "5 Pd (1 at 2.74, 1 at 2.79 and 3 at 2.87 Å) and 6 In (3 at 3.08 and 3 at 3.29 Å)"}, "lowest_mixture_of_other_formulas": [{"formula": "PdIn2", "space_group": "Fm-3m", "share_of_atoms": 0.6, "formation_energy_eV_per_atom": -0.481, "structure_is_by_analogy": true}, {"formula": "PdIn", "space_group": "P2_13", "share_of_atoms": 0.4, "formation_energy_eV_per_atom": -0.573, "structure_is_by_analogy": true}], "energy_above_that_mixture_meV_per_atom": -38}, "measured": ["The measured enthalpy of formation is −0.591 eV per atom, at 300 K, by direct drop calorimetry, taken here to be of the form with space group P-3m1 (Amore et al., Thermochimica Acta, 2009).", "A measured enthalpy of formation is usually for about 298 K, and from the elements in their standard states. It includes zero-point motion and the heat that the compound and its elements take up from 0 K, which a calculated formation energy leaves out.", "Measured: formation enthalpy -276.2 kJ/mol (powder, 320 K, liquid-tin solution calorimetry).", "Measured: formation enthalpy -285 kJ/mol (300 K, high-temperature direct drop calorimetry)."], "notes_on_the_results": {"notes": ["The relaxed crystal is itself among the listed phases, one from the Materials Project, and the Materials Project or the COD lists a sample in its space group.", "No lower state came from starting with parallel spins."]}, "run_times": {"relaxation_and_ground_state": ["r²SCAN single point, 5 runs (5 atoms): from 4 s (448 k-points, light settings) to 19 s (448 k-points, spin-polarised, light settings) on 4 vCPUs (Intel Xeon), summing to 49 s.", "r²SCAN relaxation (5 atoms, 448 k-points, 4 steps): 16 s on 4 vCPUs (Intel Xeon).", "r²SCAN relaxation (5 atoms, 972 k-points, 4 steps): 9 s on 16 vCPUs (Intel Xeon).", "r²SCAN single point with band energies (5 atoms, 525 k-points, bands at 231 k-points): 11 s on 4 vCPUs (Intel Xeon).", "Together these used 7.5 vCPU-minutes."]}}